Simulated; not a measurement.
{"formula": "Cs2PbCd2Se4", "space_group": "C2/m", "property": "band gap", "method": {"name": "HSE06, without phonons or spin–orbit coupling, but for the values that name the coupling", "program": "dft", "known_error": "In our tests on 56 compounds of Tl, Pb or Bi, HSE06 without spin–orbit coupling missed the measured gap by 0.5 eV on average, and was usually too wide."}, "notes": ["HSE06's band edges were sought on its k-mesh, at points where the ground state's bands lie at or near their edges, and where its own levels pointed to a narrower gap. So a place that symmetry doesn't fix is usually taken from those bands, and is only rough.", "The change that spin–orbit coupling makes to the gap is from HSE06 made self-consistent with it.", "In our tests on 16 gaps under 4 eV, HSE06 with the coupling was 0.2 eV narrower than measured on average, and it can be 1 eV narrower in an ionic crystal.", "Coordinates of k are in the reciprocal axes of the conventional cell."], "values": {"band_gap_eV": 2.24, "gap_type": "indirect", "valence_top_at": "near k = (0.98, 0.21, −0.5)", "conduction_bottom_at": "near k = (0.16, 0, 0.01)", "least_direct_gap_eV": 2.71, "least_direct_gap_at": "near k = (0.18, 0, 0.24)", "band_gap_with_spin_orbit_eV": 2.09, "least_direct_gap_with_spin_orbit_eV": 2.47}, "structure": {"cell": {"a": 16.606, "b": 4.421, "c": 8.403, "beta": 108.65}, "sites": [["Cs", "4i", 0.128, 0, 0.5436], ["Pb", "2a", 0, 0, 0], ["Cd", "4i", 0.3313, 0, 0.023], ["Se", "4i", 0.2045, 0, 0.1728], ["Se", "4i", 0.4813, 0, 0.2422]], "relaxed_in": "r²SCAN+rVV10", "starting_structure": "a calculated one from the Alexandria database"}, "ground_state": {"method": "r²SCAN+rVV10", "program": "dft", "energy_above_hull_meV_per_atom": 5, "band_gap_eV": 1.81, "band_gap_with_spin_orbit_eV": 1.73, "magnetic_order": "none"}, "run_times": {"this_property": ["HSE06 single point with band energies, 2 runs (9 atoms): 15 s (15 k-points, bands at 3 k-points) and 27 s (36 k-points, bands at 7 k-points) on 16 vCPUs (Intel Xeon).", "HSE06+SOC single point with band energies (9 atoms, 15 k-points, bands at 3 k-points): 1.7 min on 16 vCPUs (Intel Xeon).", "Together these used 38 vCPU-minutes."]}}